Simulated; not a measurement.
{"series": "Loss of Me from MMe3(CF3) as a radical, in the gas", "what_changes": "the central atom, M", "about": "These values are gathered from the members' own records, and the series may have further members that aren't given here. A pair of members is compared in the methods that have both. The methods disagree on it if two put it in opposite orders, each by more than any stated margin, and it's otherwise too close to tell if one is within that margin. Signs are counted likewise. A percentage is null where the mean size is within the margin. Agreement between methods doesn't show that they're right.", "quantities": [{"quantity": "the reaction's enthalpy at 298 K, in kJ/mol", "methods_and_checks": ["Single points, in Gaussian bases, on PBE0-D3(BJ) structures, with shared vibrational and spin–orbit terms. CCSD(T) is in a triple-zeta basis, with MP2's correction to quadruple zeta. A member may never have been made. The check that follows covers only the members that are marked as within it. On 36 measured main-group bond enthalpies (nearly all to H, halogens or alkyls, and none of them to Ga or In), ωB97M-V is off by a mean of 10 kJ/mol (3.1%), and passes the marks that were set beforehand."], "members": [{"member": "SiMe3(CF3)", "note": "It's within the check.", "ωB97M-V": 401.5, "PBE0-D3(BJ)": 378.7, "r²SCAN-D4": 362.7, "ωB97M(2)": 399.6, "CCSD(T)": 391.0}, {"member": "GeMe3(CF3)", "note": "It's within the check.", "ωB97M-V": 341.8, "PBE0-D3(BJ)": 333.1, "r²SCAN-D4": 315.7, "ωB97M(2)": 349.2, "CCSD(T)": 345.3}, {"member": "SnMe3(CF3)", "note": "It's within the check.", "ωB97M-V": 295.9, "PBE0-D3(BJ)": 286.3, "r²SCAN-D4": 266.3, "ωB97M(2)": 300.7, "CCSD(T)": 296.6}], "agreement": {"margin": 4.0, "all methods": {"on_each_member's_sign": {"agree": 3, "disagree": 0}, "on_each_pair's_order": {"agree": 3, "disagree": 0}}, "PBE0-D3(BJ) against ωB97M-V": {"on_each_member's_sign": {"agree": 3, "disagree": 0}, "on_each_pair's_order": {"agree": 3, "disagree": 0}, "mean_difference": -13.7, "mean_absolute_difference_as_percent_of_the_mean_size": 4.0, "mean_absolute_difference_in_changes_between_members_as_percent_of_their_mean_size": 13.4}, "r²SCAN-D4 against ωB97M-V": {"on_each_member's_sign": {"agree": 3, "disagree": 0}, "on_each_pair's_order": {"agree": 3, "disagree": 0}, "mean_difference": -31.5, "mean_absolute_difference_as_percent_of_the_mean_size": 9.1, "mean_absolute_difference_in_changes_between_members_as_percent_of_their_mean_size": 12.0}, "ωB97M(2) against ωB97M-V": {"on_each_member's_sign": {"agree": 3, "disagree": 0}, "on_each_pair's_order": {"agree": 3, "disagree": 0}, "mean_difference": 3.43, "mean_absolute_difference_as_percent_of_the_mean_size": 1.4, "mean_absolute_difference_in_changes_between_members_as_percent_of_their_mean_size": 8.8}, "CCSD(T) against ωB97M-V": {"on_each_member's_sign": {"agree": 3, "disagree": 0}, "on_each_pair's_order": {"agree": 3, "disagree": 0}, "mean_difference": -2.1, "mean_absolute_difference_as_percent_of_the_mean_size": 1.4, "mean_absolute_difference_in_changes_between_members_as_percent_of_their_mean_size": 13.3}}}, {"quantity": "the length of the bond that breaks, in Å", "methods_and_checks": ["Relaxed in PBE0-D3(BJ), in the DFT code. On 33 measured gas-phase bond lengths, PBE0-D3(BJ) is off by a mean of 0.009 Å (0.5%), and passes the marks that were set beforehand."], "members": [{"member": "SiMe3(CF3)", "PBE0-D3(BJ)": 1.863}, {"member": "GeMe3(CF3)", "PBE0-D3(BJ)": 1.941}, {"member": "SnMe3(CF3)", "PBE0-D3(BJ)": 2.138}]}]}